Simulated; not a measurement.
{"what": "The passage of one Rh atom through monolayer 1H-TaS₂ with one S vacancy in the upper face.", "series": ["Metals through monolayer 1H-TaS₂ with one S vacancy in the upper face (the metal changes)", "Rh through openings in monolayer 1H-TaS₂ (the opening changes)", "Rh through sheets with one chalcogen vacancy in the upper face (the sheet changes)"], "method": "Plane-wave PAW DFT in our DFT code, with a smooth cutoff about 450 eV, Gaussian smearing of 0.1 eV, a dipole correction and a search for lower electronic states at each minimum and top. Structures, and every value that names no other method, are from rev-vdW-DF2 on a shifted 2×2 k-mesh, at its own lattice constant. The values of r²SCAN+rVV10, RPBE are single points at those structures, and not their own minima or saddles. RPBE has no dispersion. In our tests r²SCAN+rVV10 made cells of this sheet magnetic with no guest, which is probably false and makes that method's values noisy. Each value under energies includes the change that rev-vdW-DF2 gave on a shifted 4×4 k-mesh. The periodic cell is neutral, with one guest, and the sheet free-standing, with no substrate, metal film or field. Energies are static, with no zero-point or thermal terms, and with collinear spin and no spin–orbit coupling.", "search": "The learned potential PET-MAD-S 1.6 proposed the structures: it dropped the atom on up to ten spots of each face (or of one, where they're alike) and put it at 16 random places in the sheet, all within 2.5 Å of the defect's middle, and relaxed 14 ways through, of which 3 had their minima relaxed in DFT. The minima and tops given here were then relaxed in rev-vdW-DF2, with every atom free and the cell fixed, the tops by a climbing elastic band. The atom was also dropped into the widest channel in rev-vdW-DF2 itself. The path is the lowest over all those hops, which may be joined through copies by symmetry. Hops that looked far lower than the highest weren't climbed. No path was tried on which the atom stays behind in place of one of the sheet's, so a lower route may exist.", "lab_check": "The barriers are unchecked, as we found no measured one for a metal's passage through a known opening. Against related measurements, mostly on supported sheets or bulk crystals, r²SCAN+rVV10 missed two of our marks. Taking a top under the free atom's energy plus 0.3 eV as passable, it gave 4 of 5 reported outcomes (3 of them inferred with DFT's help), but not the only one that was blocked, Au at bilayer silica. For K on graphene it gave a binding 46% (0.46 eV) stronger, and a height just over 7% lower, than those on graphite, against marks of 25% and 7%. It met our marks on 6 bond lengths in graphene's holes (1.2% off on average; 4 are EXAFS fits of N-doped carbon powders) and on adatoms' sites and magnetism (5 of 6 right, but not Co's site).", "known_errors": "The search can miss a lower path or minimum. A second one, with other random starts and twice the effort, moved 5 of 58 random cases' barriers by over 0.1 eV: one down by 0.4 eV (53%), and four up by 8 to 14%. Another learned potential led DFT to a barrier over 0.1 eV lower in 2 of 27 (by 4 to 5%), and to such a deeper minimum in 1 of 28 (by 7% of its binding). Cells about twice as large moved 10 barriers by 0.05 eV on average (1.5% of their mean, but 45% of the smallest), and their binding energies by up to 7%, though the cases that depend most on the k-mesh weren't among them. In 4 cases VASP, on the same structures, differed by up to 0.02 eV in the barrier (at most 8%) and up to 0.13 eV in the binding energy (29% of that one).", "definitions": "A minimum counts if the guest has pulled none of the sheet's atoms from its place and lies within 3.3 Å of the defect's axis, or else only where no other was found. A landing is the lowest such one that an atom dropped from that side relaxed into, which can lie within the sheet, or at which the proposed paths stopped at over 2.1 Å from the middle on that side, if the way from there has the same top. A barrier is the path's top over that landing, so it leaves out the energy to get away again afterwards. The binding energy is the free atom's and the empty sheet's, less that of the deepest minimum that counts, which needn't lie on the path. A height is over the sheet's middle plane, as that lies about the atom. The solid metal is fcc Rh.", "empty_sheet": {"cell": "Ta16S31", "unstrained_lattice_constant_A": 3.325, "faces_are_alike": false, "widest_straight_channel_radius_to_the_nuclei_A": 1.9, "cell_moment_muB": {"rev-vdW-DF2": 0.0, "r²SCAN+rVV10": 0.07, "RPBE": 0.0}, "work_function_of_the_upper_face_eV": 5.92, "about": "This is the lowest form that was found from starts near the plain cut. One whose atoms have hopped to other sites could be lower.", "largest_move_as_the_opening_relaxed_A": 0.66}, "free_atom_moment_muB": {"rev-vdW-DF2": 3.0, "r²SCAN+rVV10": 3.0, "RPBE": 3.0}, "energies": {"barrier_from_above_eV": {"rev-vdW-DF2": 2.06, "r²SCAN+rVV10": 2.21, "RPBE": 2.04}, "barrier_from_below_eV": {"rev-vdW-DF2": 2.1, "r²SCAN+rVV10": 2.33, "RPBE": 2.0}, "binding_energy_eV": {"rev-vdW-DF2": 5.52, "r²SCAN+rVV10": 5.19, "RPBE": 4.34}, "top_over_the_free_atom_eV": {"rev-vdW-DF2": -3.42, "r²SCAN+rVV10": -2.86, "RPBE": -2.34}, "deepest_minimum_over_the_solid_metal_eV": {"rev-vdW-DF2": 0.59}, "top_over_the_solid_metal_eV": {"rev-vdW-DF2": 2.7}, "deepest_minimum_over_an_adatom_on_the_perfect_sheet_eV": {"rev-vdW-DF2": -0.86, "r²SCAN+rVV10": -1.22, "RPBE": -0.85}, "top_over_an_adatom_on_the_perfect_sheet_eV": {"rev-vdW-DF2": 1.24, "r²SCAN+rVV10": 1.11, "RPBE": 1.16}}, "agreement": {"barrier_from_above": "The 3 functionals span 0.17 eV (8% of rev-vdW-DF2's value), and agree on the sign.", "binding_energy": "The 3 functionals span 1.18 eV (21% of rev-vdW-DF2's value), and agree on the sign.", "top_over_the_free_atom": "The 3 functionals span 1.08 eV (32% of rev-vdW-DF2's value), and agree on the sign."}, "rates": {"about": "log₁₀ of the passages a second of an atom at the upper landing, by Arrhenius's law with an assumed, and not calculated, attempt frequency of 10¹³ per second. It leaves out getting away on the far side, and the atom's leaving by easier ways.", "at_100_C": {"rev-vdW-DF2": -14.8, "r²SCAN+rVV10": -16.8, "RPBE": -14.6, "spread_in_decades": 2.3}, "at_400_C": {"rev-vdW-DF2": -2.4, "r²SCAN+rVV10": -3.5, "RPBE": -2.3, "spread_in_decades": 1.3}}, "landing_from_above": {"height_A": 1.58, "nearest_neighbours_A": {"Ta": [2.5, 2.5, 2.5]}, "guest_hirshfeld_moment_muB": 0.0, "guest_bader_charge_e": -0.57, "largest_move_of_a_sheet_atom_A": 0.72, "cell_moment_muB": {"rev-vdW-DF2": 0.0, "r²SCAN+rVV10": 1.06, "RPBE": 0.0}, "work_function_of_the_upper_face_eV": 5.9}, "landing_from_below": {"height_A": -1.24, "nearest_neighbours_A": {"S": [2.34], "Ta": [2.56, 2.56, 2.58]}, "guest_hirshfeld_moment_muB": 0.0, "guest_bader_charge_e": -0.27, "largest_move_of_a_sheet_atom_A": 2.01, "cell_moment_muB": {"rev-vdW-DF2": 0.0, "r²SCAN+rVV10": 0.88, "RPBE": 0.0}, "work_function_of_the_upper_face_eV": 5.87}, "top_of_the_path": {"height_A": 0.1, "nearest_neighbours_A": {"S": [2.31, 2.4, 2.41], "Ta": [2.56, 2.68, 2.73]}, "guest_hirshfeld_moment_muB": 0.0, "guest_bader_charge_e": -0.18, "sheet_bonds_opened": ["S–Ta from 2.38 to 4.18 Å", "S–Ta from 2.42 to 3.49 Å", "S–Ta from 2.51 to 4.39 Å"], "sheet_bonds_made": ["S–Ta from 3.92 to 2.44 Å"], "largest_move_of_a_sheet_atom_A": 1.72, "cell_moment_muB": {"rev-vdW-DF2": 0.0, "r²SCAN+rVV10": 0.44, "RPBE": 0.0}, "work_function_of_the_upper_face_eV": 5.75, "energy_of_bending_the_sheet_alone_eV": 3.47}, "path": {"about": "From above to below, in rev-vdW-DF2, without the finer mesh. Energies count from the landing from above, and the images' include the smearing's entropy.", "steps": [{"minimum_eV": 0.0, "height_A": 1.58, "nearest_neighbours_A": {"Ta": [2.5, 2.5, 2.5]}}, {"hop": "not climbed, as it looked far lower than the highest"}, {"minimum_eV": -0.04, "height_A": 0.97, "nearest_neighbours_A": {"S": [2.34], "Ta": [2.56, 2.56, 2.58]}}, {"hop": "climbed", "top_eV": 2.08, "images_height_A": [0.97, 1.13, 1.28, 1.23, 1.02, 0.56, 0.1, -0.25, -0.28], "images_eV": [-0.04, 0.12, 0.51, 1.48, 1.82, 2.01, 2.1, 1.64, 1.37], "images_cell_moment_muB": [0, 0, 0, 0, 0, 0, 0, 0, 0]}, {"minimum_eV": 1.36, "height_A": -0.28, "nearest_neighbours_A": {"S": [2.31, 2.4, 2.43, 2.44], "Ta": [2.67, 2.83, 2.92]}}, {"hop": "climbed", "top_eV": 1.82, "images_height_A": [-0.28, -0.35, -0.62, -0.77, -0.68, -0.54], "images_eV": [1.37, 1.42, 1.6, 1.81, 1.53, 1.34], "images_cell_moment_muB": [0, 0, 0, 0, 0, 0]}, {"minimum_eV": 1.33, "height_A": -0.54, "nearest_neighbours_A": {"S": [2.31, 2.34, 2.39, 2.42], "Ta": [2.58, 2.82, 3.09, 3.16]}}, {"hop": "climbed", "top_eV": 1.46, "images_height_A": [-0.54, -0.66, -0.96, -1.07, -1.09, -1.18, -1.24], "images_eV": [1.34, 1.46, 1.24, 1.09, 0.5, 0.03, -0.04], "images_cell_moment_muB": [0, 0, 0, 0, 0, 0, 0]}, {"minimum_eV": -0.04, "height_A": -1.24, "nearest_neighbours_A": {"S": [2.34], "Ta": [2.56, 2.56, 2.58]}}], "crosses_this_far_from_the_axis_A": 1.5, "higher_paths_tops_eV": [2.36]}, "structures": {"about": "Cartesian positions in Å, from rev-vdW-DF2, of the guest and of 24 of the sheet's atoms about its way.", "cell": [[13.302, 0.0, 0.0], [-6.651, 11.52, 0.0], [0.0, 0.0, 17.0]], "empty": ["Ta -1.92 1.11 -0.05", "S 0.00 0.00 -0.91", "Ta -3.37 3.79 0.00", "S -1.64 2.89 1.57", "S -1.68 2.93 -1.62", "Ta 0.00 -2.22 -0.06", "S 1.67 -2.86 1.57", "S 1.70 -2.92 -1.63", "Ta 1.93 1.11 -0.06", "S 3.31 -0.02 1.57", "S 3.38 -0.01 -1.63", "Ta 0.00 3.83 -0.02", "S 1.64 2.88 1.57", "S 1.68 2.93 -1.63", "Ta 3.33 -1.92 -0.02", "S -4.97 -2.87 1.56", "S -4.98 -2.88 -1.57", "Ta -4.97 1.02 0.00", "S -3.32 -0.02 1.57", "S -3.37 -0.01 -1.62", "Ta -1.61 -4.81 0.00", "Ta -3.32 -1.92 -0.02", "S -1.67 -2.86 1.57", "S -1.70 -2.92 -1.63"], "landing_from_above": ["Rh 0.00 0.00 1.54", "Ta -1.69 0.98 -0.04", "S 0.00 0.00 -1.63", "Ta -3.35 3.87 0.01", "S -1.63 2.87 1.55", "S -1.64 2.91 -1.56", "Ta 0.00 -1.95 -0.03", "S 1.67 -2.85 1.55", "S 1.70 -2.88 -1.56", "Ta 1.68 0.97 -0.03", "S 3.31 -0.01 1.55", "S 3.34 -0.03 -1.56", "Ta 0.01 3.91 -0.01", "S 1.64 2.88 1.55", "S 1.65 2.91 -1.56", "Ta 3.39 -1.95 -0.01", "S -5.00 -2.89 1.60", "S -5.02 -2.90 -1.58", "Ta -5.04 0.94 0.00", "S -3.30 -0.02 1.54", "S -3.34 -0.03 -1.56", "Ta -1.70 -4.83 0.00", "Ta -3.40 -1.96 -0.01", "S -1.67 -2.85 1.55", "S -1.70 -2.87 -1.56"], "landing_from_below": ["Rh -0.02 -0.01 -1.24", "Ta -1.91 1.11 0.09", "S 0.00 0.00 1.11", "Ta -3.38 3.84 -0.08", "S -1.67 2.98 1.57", "S -1.65 2.87 -1.61", "Ta 0.00 -2.21 0.08", "S 1.75 -2.94 1.57", "S 1.66 -2.86 -1.61", "Ta 1.91 1.10 0.07", "S 3.41 -0.04 1.56", "S 3.31 -0.02 -1.61", "Ta 0.00 3.87 -0.06", "S 1.67 2.97 1.56", "S 1.64 2.87 -1.61", "Ta 3.35 -1.94 -0.06", "S -5.00 -2.89 1.48", "S -4.97 -2.87 -1.67", "Ta -5.00 1.00 -0.08", "S -3.42 -0.04 1.57", "S -3.30 -0.01 -1.61", "Ta -1.63 -4.83 -0.08", "Ta -3.36 -1.94 -0.06", "S -1.74 -2.94 1.57", "S -1.66 -2.86 -1.61"], "top_of_the_path": ["Rh -1.53 -0.09 0.32", "Ta -2.44 2.12 1.25", "S 0.09 0.01 -1.33", "Ta -3.69 4.04 -0.71", "S -1.06 3.12 2.68", "S -1.64 2.90 -0.88", "Ta -0.02 -2.19 -0.38", "S 1.63 -2.89 1.33", "S 1.76 -2.90 -1.83", "Ta 1.84 0.97 0.02", "S 3.34 -0.12 1.55", "S 3.33 0.02 -1.63", "Ta 0.13 3.86 0.48", "S 1.86 2.76 1.75", "S 1.57 2.91 -1.38", "Ta 3.36 -1.96 -0.14", "S -5.00 -2.90 1.58", "S -5.02 -2.96 -1.61", "Ta -5.09 0.84 -0.09", "S -3.44 -0.05 1.77", "S -3.19 -0.02 -1.41", "Ta -1.67 -4.84 -0.09", "Ta -3.42 -2.03 -0.04", "S -1.57 -2.79 1.43", "S -1.78 -3.00 -1.76"]}, "run_times": ["relaxation with rev-vdW-DF2 in our DFT code (3 atoms): 9 s on 8 vCPUs (AMD EPYC).", "starting structures, relaxed by the learned potential PET-MAD-S 1.6 (47 atoms): 53 s on 4 vCPUs (AMD EPYC).", "rev-vdW-DF2 relaxations in our DFT code, with searches for lower electronic states, 29 runs (47 to 48 atoms): 70 to 497 s each on 16 vCPUs (AMD EPYC, Intel Xeon).", "a search for resting places and paths, by the learned potential PET-MAD-S 1.6 (48 atoms): 1,064 s on 8 vCPUs (AMD EPYC).", "rev-vdW-DF2 climbing elastic band in our DFT code, with a search for lower electronic states at its top, 9 runs (48 atoms): 359 to 828 s each on 16 vCPUs (AMD EPYC, Intel Xeon).", "single points in our DFT code, with searches for lower electronic states, by rev-vdW-DF2, r²SCAN+rVV10, RPBE, 5 runs (1 to 48 atoms): 40 to 2,647 s each on 16 vCPUs (AMD EPYC).", "single points in our DFT code, with searches for lower electronic states, by rev-vdW-DF2 (47 atoms): 124 s on 16 vCPUs (AMD EPYC).", "rev-vdW-DF2 relaxation of the solid metal in our DFT code (1 atoms): 13 s on 8 vCPUs (AMD EPYC)."]}